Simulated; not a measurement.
{"formula": "KGeAsSe3", "space_group": "P2_1/m", "property": "effective masses", "method": {"name": "r²SCAN+rVV10 without spin–orbit coupling or phonons, as the bare bands' conductivity masses, averaged over each edge's carriers at 300 K", "program": "The DFT code and BoltzTraP2 26.3.1", "known_error": "In our tests against HSE06 with spin–orbit coupling, r²SCAN's mean masses were 8% off for the electrons of 12 semiconductors and 13% off for the holes of nine, which were mostly too light."}, "notes": ["A carrier's mass is the harmonic mean over directions.", "The distance to the next band is the least at one k-point, among the states within 0.1 eV of the edge.", "Coordinates of k are in the reciprocal axes of the conventional cell."], "caution": "The crystal's structure or ground state is in some doubt; see the notes after the results.", "structure": {"cell": {"a": 8.392, "b": 3.858, "c": 10.589, "beta": 110.83}, "sites": [["K", "2e", 0.2315, 0.25, 0.2751], ["Ge", "2e", 0.1297, 0.25, 0.5533], ["As", "2e", 0.6338, 0.25, 0.149], ["Se", "2e", 0.124, 0.25, 0.7859], ["Se", "2e", 0.6077, 0.25, 0.9046], ["Se", "2e", 0.6574, 0.25, 0.4269]], "relaxed_in": "r²SCAN+rVV10", "starting_structure": "a calculated one from the Alexandria database"}, "values": {"electron_mass_mₑ": 0.4, "electron_masses_by_direction_mₑ": {"along b": 0.18, "at 5° from [101]": 0.66, "at 19° from [10−1]": 4.6}, "electron_density_of_states_mass_mₑ": 1.3, "effective_density_of_conduction_states_at_300_K_per_cm3": 3.7e+19, "conduction_bottom_at": "near k = (0.11, 0, −0.32)", "distance_to_the_next_conduction_band_eV": 0.29, "hole_mass_mₑ": 0.56, "hole_masses_by_direction_mₑ": {"along b": 0.23, "at 9° from [101]": 1.3, "at 5° from [10−1]": 3.2}, "hole_density_of_states_mass_mₑ": 2.3, "effective_density_of_valence_states_at_300_K_per_cm3": 8.7e+19, "valence_top_at": "near k = (0, 0.06, 0)", "distance_to_the_next_valence_band_eV": 0.66}, "ground_state": {"method": "r²SCAN+rVV10", "program": "dft", "energy_above_hull_meV_per_atom": 95, "magnetic_order": "none"}, "notes_on_the_results": {"notes": ["The remaining notes are on the crystal's structure and ground state.", "At its size, the gap in r²SCAN+rVV10 is typically 20 to 40% too narrow, by our tests, and can be under half the real one."]}, "run_times": {"this_property": ["r²SCAN+rVV10 single point with band energies, 6 runs (12 atoms, 70 k-points): from 11 s (bands at 50 k-points) to 43 s (bands at 320 k-points) on 16 vCPUs (Intel Xeon), summing to 3.0 min.", "r²SCAN+rVV10 single point with band energies (12 atoms, 70 k-points, bands at 2 k-points): 13 s on 4 vCPUs (Intel Xeon).", "BoltzTraP2, band interpolation and Boltzmann transport (12 atoms, 4 bands, 773 irreducible k-points): 22 s on 4 vCPUs (Intel Xeon).", "Together these used 51 vCPU-minutes."]}}